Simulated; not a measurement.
{"series": "The ions of Ge(NEtMe)X3, in the gas", "what_changes": "the ligand X", "about": "These values are gathered from the members' own records, and the series may have further members that aren't given here. A pair of members is compared in the methods that have both. The methods disagree on it if two put it in opposite orders, each by more than any stated margin, and it's otherwise too close to tell if one is within that margin. Signs are counted likewise. A percentage is null where the mean size is within the margin. Agreement between methods doesn't show that they're right.", "quantities": [{"quantity": "the vertical ionisation energy, in eV", "methods_and_checks": ["Single points in PySCF, in a triple-zeta basis with diffuse functions (quadruple zeta for CCSD(T)), on ωB97X-D3(BJ) structures, with a shared spin–orbit shift and, unless the value is vertical, zero-point energy. A member may never have been made. The check that follows covers only the members that are marked as within it. On 58 measured vertical ionisation energies of main-group molecules (all closed-shell, and mostly halides, hydrides and organics), ωB97M-V is off by a mean of 0.14 eV (1.3%), which passes the limit of 3% that was set beforehand, as do its trends."], "members": [{"member": "GeH3(NEtMe) (X = H)", "ωB97M-V": 8.25, "PBE0-D3(BJ)": 8.08, "r²SCAN-D4": 7.99, "B2GP-PLYP-D3(BJ)": 8.24, "CCSD(T)": 8.32}, {"member": "GeMe3(NEtMe) (X = Me)", "ωB97M-V": 7.66, "PBE0-D3(BJ)": 7.46, "r²SCAN-D4": 7.34, "B2GP-PLYP-D3(BJ)": 7.64}, {"member": "GeCl3(NEtMe) (X = Cl)", "ωB97M-V": 8.99, "PBE0-D3(BJ)": 8.82, "r²SCAN-D4": 8.7, "B2GP-PLYP-D3(BJ)": 8.99}], "agreement": {"margin": 0.05, "all methods": {"on_each_member's_sign": {"agree": 3, "disagree": 0}, "on_each_pair's_order": {"agree": 3, "disagree": 0}}, "PBE0-D3(BJ) against ωB97M-V": {"on_each_member's_sign": {"agree": 3, "disagree": 0}, "on_each_pair's_order": {"agree": 3, "disagree": 0}, "mean_difference": -0.18, "mean_absolute_difference_as_percent_of_the_mean_size": 2.2, "mean_absolute_difference_in_changes_between_members_as_percent_of_their_mean_size": 2.3}, "r²SCAN-D4 against ωB97M-V": {"on_each_member's_sign": {"agree": 3, "disagree": 0}, "on_each_pair's_order": {"agree": 3, "disagree": 0}, "mean_difference": -0.29, "mean_absolute_difference_as_percent_of_the_mean_size": 3.5, "mean_absolute_difference_in_changes_between_members_as_percent_of_their_mean_size": 4.5}, "B2GP-PLYP-D3(BJ) against ωB97M-V": {"on_each_member's_sign": {"agree": 3, "disagree": 0}, "on_each_pair's_order": {"agree": 3, "disagree": 0}, "mean_difference": -0.01, "mean_absolute_difference_as_percent_of_the_mean_size": 0.1, "mean_absolute_difference_in_changes_between_members_as_percent_of_their_mean_size": 1.5}}}, {"quantity": "the adiabatic ionisation energy, in eV", "methods_and_checks": ["Single points in PySCF, in a triple-zeta basis with diffuse functions (quadruple zeta for CCSD(T)), on ωB97X-D3(BJ) structures, with a shared spin–orbit shift and, unless the value is vertical, zero-point energy. A member may never have been made. Each ion has the lowest form that any start reached. Other isomers weren't searched for, and may lie lower. The check that follows covers only the members that are marked as within it. On 34 measured adiabatic ionisation energies of main-group molecules (mostly small hydrides, halides and alkyls, and none of Ga, In, Sn or Zn), ωB97M-V is off by a mean of 0.16 eV (1.6%), which passes the limit of 3% that was set beforehand, as do its trends."], "members": [{"member": "GeH3(NEtMe) (X = H)", "ωB97M-V": 7.61, "PBE0-D3(BJ)": 7.47, "r²SCAN-D4": 7.38, "B2GP-PLYP-D3(BJ)": 7.59, "CCSD(T)": 7.71}, {"member": "GeMe3(NEtMe) (X = Me)", "ωB97M-V": 7.14, "PBE0-D3(BJ)": 6.96, "r²SCAN-D4": 6.87, "B2GP-PLYP-D3(BJ)": 7.12}, {"member": "GeCl3(NEtMe) (X = Cl)", "note": "In ωB97M-V the form found of GeCl3(NEtMe)⁺ lies 0.13 eV above GeCl3 and NEtMe⁺ (rearranged), so it's at best metastable, and a loose complex of those would be lower.", "ωB97M-V": 8.35, "PBE0-D3(BJ)": 8.2, "r²SCAN-D4": 8.09, "B2GP-PLYP-D3(BJ)": 8.36}], "agreement": {"margin": 0.05, "all methods": {"on_each_member's_sign": {"agree": 3, "disagree": 0}, "on_each_pair's_order": {"agree": 3, "disagree": 0}}, "PBE0-D3(BJ) against ωB97M-V": {"on_each_member's_sign": {"agree": 3, "disagree": 0}, "on_each_pair's_order": {"agree": 3, "disagree": 0}, "mean_difference": -0.157, "mean_absolute_difference_as_percent_of_the_mean_size": 2.0, "mean_absolute_difference_in_changes_between_members_as_percent_of_their_mean_size": 3.3}, "r²SCAN-D4 against ωB97M-V": {"on_each_member's_sign": {"agree": 3, "disagree": 0}, "on_each_pair's_order": {"agree": 3, "disagree": 0}, "mean_difference": -0.253, "mean_absolute_difference_as_percent_of_the_mean_size": 3.3, "mean_absolute_difference_in_changes_between_members_as_percent_of_their_mean_size": 3.3}, "B2GP-PLYP-D3(BJ) against ωB97M-V": {"on_each_member's_sign": {"agree": 3, "disagree": 0}, "on_each_pair's_order": {"agree": 3, "disagree": 0}, "mean_difference": -0.01, "mean_absolute_difference_as_percent_of_the_mean_size": 0.2, "mean_absolute_difference_in_changes_between_members_as_percent_of_their_mean_size": 2.5}}}, {"quantity": "the peak of the total cross section for ionisation by electrons, in Å²", "methods_and_checks": ["The binary-encounter-Bethe (BEB) model, on PySCF's Hartree–Fock orbitals with its threshold moved to DFT's ionisation energy, or on G₀W₀'s levels from ωB97X-D3(BJ). Both have core potentials beyond Ne. On 13 measured peak cross sections of main-group molecules (etchants, CO2 and halides of Si, Ga, Ge and Sn), BEB on Hartree–Fock's levels is off by a mean of 1.54 Å² (20.6%), and it misses the limits that were set beforehand (20% in values, 50% in their differences, and 85% of those with the right sign). On those 13, BEB on G₀W₀'s levels is off by 22.7%, and misses the limits too. On 7 more (alcohols, oxides of nitrogen and C2H2), which are too few to judge, the two are off by 12.5% and 20.6%, or 16.1% and 19.5% with a rough value for SiMe4."], "members": [{"member": "GeH3(NEtMe) (X = H)", "BEB on Hartree–Fock's levels": 14.8, "BEB on G₀W₀'s levels": 16.1}, {"member": "GeMe3(NEtMe) (X = Me)", "BEB on Hartree–Fock's levels": 22.6, "BEB on G₀W₀'s levels": 25.2}, {"member": "GeCl3(NEtMe) (X = Cl)", "BEB on Hartree–Fock's levels": 21.4, "BEB on G₀W₀'s levels": 24.0}], "agreement": {"BEB on G₀W₀'s levels against BEB on Hartree–Fock's levels": {"on_each_member's_sign": {"agree": 3, "disagree": 0}, "on_each_pair's_order": {"agree": 3, "disagree": 0}, "mean_difference": 2.17, "mean_absolute_difference_as_percent_of_the_mean_size": 11.1, "mean_absolute_difference_in_changes_between_members_as_percent_of_their_mean_size": 16.7}}}, {"quantity": "the mean static electronic polarisability, in Å³", "methods_and_checks": ["ωB97M-V without its VV10 term, in PySCF, with all electrons in x2c-TZVPPall and diffuse functions. The polarisability is the electronic part alone, from the dipole in small static fields. The check that follows covers only the members that are marked as within it. On 16 measured polarisabilities (of hydrides, halides, three metallocenes and OsO4), ωB97M-V is off by a mean of 0.31 Å³ (3.6%), which passes the limit of 6% that was set beforehand, as do its trends."], "members": [{"member": "GeH3(NEtMe) (X = H)", "ωB97M-V": 12.0}, {"member": "GeMe3(NEtMe) (X = Me)", "ωB97M-V": 17.0}, {"member": "GeCl3(NEtMe) (X = Cl)", "ωB97M-V": 17.2}]}]}